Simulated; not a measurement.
{"formula": "Hg3(AsO4)Br", "space_group": "P2_13", "property": "orbital make-up of the electronic states", "method": {"name": "r²SCAN, with Löwdin's projections of the states", "program": "our DFT code", "known_error": "In our tests on 61 crystals, our DFT code and VASP agreed within 0.05 eV on a centre and 1 point on a share nine times in ten, but another choice of orbitals often changes a share by 10 to 60% of itself, and typically moves a centre by 0.1 eV, or by 0.3 for an early metal's d and 0.7 for a metal's p."}, "notes": ["Our DFT code projects the states on free atoms' orbitals, made orthogonal by Löwdin's method, and our own script averages over energy, so counts and shares are approximate.", "A shell's centre is the mean energy of the middle 80% of its filled states, over all its element's atoms, and its marks are the means around their 10% and 90% points. Its count includes its share of the bonds, so a formally empty shell has one too.", "What a shell has below the lowest energy that is counted, as in the 2s bands of N, O and F, is left out, so its count can be short.", "Energies are from the valence-band top, and states are counted down to −12 eV, or −17 for Hg 5d and As 4s. A shell may have gaps between its marks, so its centre is a mean and needn't be a level. Weight in a distant band can pull a mark far out, and the centre too.", "The shares of the highest filled and the lowest empty state are means over any states that are degenerate with them. Those within 0.3 eV can differ, since a flatter band nearby can outweigh that state.", "These states are calculated without spin–orbit coupling, which would split Br 4p and Hg 5d.", "The remaining notes are on the crystal's structure and ground state.", "The gap in r²SCAN is typically 20 to 30% too narrow, by our tests."], "caution": "Some of these results are doubtful; see the notes after them.", "values": {"filled_shells": {"Hg 5d": {"electrons_per_atom": 9.9, "centre_eV": -5.53, "lower_mark_eV": -6.8, "upper_mark_eV": -3.8}, "As 4s": {"electrons_per_atom": 0.5, "centre_eV": -8.98, "lower_mark_eV": -9.3, "upper_mark_eV": -6.7}, "As 4p": {"electrons_per_atom": 1.2, "centre_eV": -4.97, "lower_mark_eV": -6.7, "upper_mark_eV": -2.9}, "O 2p": {"electrons_per_atom": 5.1, "centre_eV": -2.93, "lower_mark_eV": -6.7, "upper_mark_eV": -1.0}, "Br 4p": {"electrons_per_atom": 5.6, "centre_eV": -1.24, "lower_mark_eV": -3.9, "upper_mark_eV": -0.2}}, "shares_within_0.3_eV_of_the_valence_band_top_percent": {"Br 4p": 55, "O 2p": 17, "Hg 5d": 5, "the rest": 22}, "shares_within_0.3_eV_of_the_conduction_band_bottom_percent": {"O 2p": 11, "Br 4p": 8, "As 4s": 4, "Hg 5d": 2, "As 4p": 2, "the rest": 73}, "shares_of_the_highest_filled_state_percent": {"Br 4p": 56, "O 2p": 16, "Hg 5d": 5, "the rest": 23}, "shares_of_the_lowest_empty_state_percent": {"O 2p": 9, "Br 4p": 8, "As 4s": 5, "Hg 5d": 2, "As 4p": 2, "the rest": 74}}, "structure": {"cell": {"a": 8.528}, "sites": [["Hg", "12b", 0.058, 0.3984, 0.3573], ["As", "4a", 0.4826, 0.4826, 0.4826], ["O", "4a", 0.3689, 0.3689, 0.3689], ["O", "12b", 0.1034, 0.125, 0.3981], ["Br", "4a", 0.7393, 0.7393, 0.7393]], "relaxed_in": "r²SCAN", "starting_structure": "a measured one from the Crystallography Open Database"}, "ground_state": {"method": "r²SCAN", "program": "our DFT code", "energy_above_hull_meV_per_atom": 0, "magnetic_order": "none"}, "notes_on_the_results": {"notes": ["The rest of the states lies in shells that aren't named, such as most elements' outer s, or in no orbital, as between the atoms. At the conduction-band bottom it is so large that the named shells are a poor description. Most metals' empty p shells aren't projected on, so their neighbours' counts and shares take in part of that weight."]}, "run_times": {"this_property": ["Our DFT code, r²SCAN single point with density of states (36 atoms, 3×3×3 k-mesh, 7×7×7 k-mesh for the density of states): 1.7 min on 16 vCPUs (Intel Xeon)."]}}